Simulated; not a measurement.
{"series": "XPS lines: the O vacancy in a stack of amorphous Al₂O₃ on bixbyite In₂O₃(001), by its depth at interface 1, bixbyite In₂O₃(001) under amorphous Al₂O₃", "what_changes": "its depth. The atom with the hole differs too, as each member says", "about": "These values are gathered from the members' own records, and the series may have further members that aren't given here. A pair of members is compared in the methods that have both. The methods disagree on it if two put it in opposite orders, each by more than any stated margin, and it's otherwise too close to tell if one is within that margin. Signs are counted likewise. A percentage is null where the mean size is within the margin. Agreement between methods doesn't show that they're right.", "quantities": [{"quantity": "the change that the defect makes in an atom's Al 2p binding energy, in eV, with the defect in charge +2", "methods_and_checks": ["XPS binding energies by ΔSCF in VASP 6.6.1, with plane waves to 420 eV and PAW potentials, in the screened hybrid HSE06, the meta-GGA r²SCAN and the GGA PBEsol, each self-consistent. A binding energy is the total energy with one core electron taken from one atom, less the ground state's, with the atoms held. The valence electrons relax about the hole. The hole is spherical and has no spin, and the other core electrons are frozen, so there are no multiplets, spin–orbit splittings, satellites or widths. The structures were relaxed beforehand in our DFT code's HSE06. The runs have the one k-point (¼, ¼, ¼). The electron leaves the cell, and the hole's periodic images are removed by this study's own solution of Komsa and Pasquarello's model, with the layers' calculated optical permittivities. That leaves a lone hole at its nearest interface, with the thick layer on each side going on for ever, and with any layer of under 8.5 Å between them as it is. No layer has free carriers. The defect has the lowest form that a search found near its site, from starts that were built by rule or proposed by learned potentials. It's named as it was built, and its bonds show what it became. Only a few of the added and near atoms have a hole. Most near ones were picked for a bond to an added atom or for the largest change of their potential in our DFT code, so they aren't typical. Each charge has the spin that a search for lower electronic states found in our DFT code, and keeps it with the hole. Of the charges that stayed at the defect, those given are up to three that HSE06 has lowest as the Fermi level crosses the upper half of the gap of bixbyite In₂O₃, with the one at its top, and the neutral one of a bare O vacancy. None under −4 was tried, and those over +4 only for some impurities and added protons. The defect's own images are removed by that model too, with static permittivities, and its cell is lined up with the clean stack at the far atoms. Each binding energy is calculated as a difference from the same line in a gas, and put on an absolute scale by the measured Al 2p at 79.33 eV in Al(C₅H₇O₂)₃ (as given in Schaaf, Lawrence Berkeley Laboratory preprint LBL-4176, 1975, on an old scale that is probably about 0.2 eV low). A shift uses no measured value. The valence edge of bixbyite In₂O₃ is its bulk's, at the layer's middle in the clean stack, in each functional's own bands, and a crystal's includes spin–orbit coupling. Its distance from this cell's last filled level is our DFT code's, with r²SCAN's for PBEsol. A measurement from the Fermi level is higher by that level's height over the edge. Against measurements, this study's HSE06 values (r²SCAN's at metals) were off on average by 0.32 eV (28.4%) in 55 shifts of atoms at interfaces or defects (with the right sign in 50 of the 51 of 0.3 eV or more), 0.33 eV (12.1%) in 16 shifts between layers (with the right sign in 16 of the 16 of 0.3 eV or more) and 0.42 eV (42% of a typical shift of 1 eV) in 38 lines counted from another element's or from a metal's Fermi level. Our marks are 25% with nine right signs in ten for each of the first two groups, and 0.5 eV for the third. By those, the first misses. Without GeO₂'s values, whose miss led us to change Ge's PAW file, the first group was 0.29 eV (26.6%) off, and the first misses. 49 more measured values have no calculated one. A measured peak's assignment to a bonding is itself often inferred, and some were measured on another shell, as Ga's and Ge's 3d. As a test of the frozen core, HSE06's shifts between gas molecules were set against all-electron ΔSCF in PySCF: Al 2p was, on average over 2 shifts, 0.15 eV (12%) off. Each value is one atom's, in one small model, and atoms of one bonding differ by a few tenths of an eV in a glass. The core is frozen but for the hole."], "members": [{"member": "a vacancy of O (built at O118), 0.1 Å into the amorphous Al₂O₃ from interface 1: Al130, 1.7 Å from the defect's centre, with bonds to four O", "note": "With the defect in charge +2, 15 bonds beyond the defect's own atoms have formed or broken, so the changes include a rearrangement of the stack."}, {"member": "a vacancy of O (built at O193), 1.2 Å into the amorphous Al₂O₃ from interface 1: Al147, 2.1 Å from the defect's centre, with bonds to four O", "note": "Going by the potential at this atom in our DFT code's HSE06, a cell of twice the area would add +0.13 eV to its line.", "HSE06": 1.17, "r²SCAN": 1.11, "PBEsol": 1.03}, {"member": "a vacancy of O (built at O203), 1.9 Å into the amorphous Al₂O₃ from interface 1: Al140, 2.5 Å from the defect's centre, with bonds to four O", "note": "With the defect in charge +2, 11 bonds beyond the defect's own atoms have formed or broken, so the changes include a rearrangement of the stack."}]}, {"quantity": "the change that the defect makes in an atom's Al 2p binding energy, in eV, with the defect in charge 0", "methods_and_checks": ["XPS binding energies by ΔSCF in VASP 6.6.1, with plane waves to 420 eV and PAW potentials, in the screened hybrid HSE06, the meta-GGA r²SCAN and the GGA PBEsol, each self-consistent. A binding energy is the total energy with one core electron taken from one atom, less the ground state's, with the atoms held. The valence electrons relax about the hole. The hole is spherical and has no spin, and the other core electrons are frozen, so there are no multiplets, spin–orbit splittings, satellites or widths. The structures were relaxed beforehand in our DFT code's HSE06. The runs have the one k-point (¼, ¼, ¼). The electron leaves the cell, and the hole's periodic images are removed by this study's own solution of Komsa and Pasquarello's model, with the layers' calculated optical permittivities. That leaves a lone hole at its nearest interface, with the thick layer on each side going on for ever, and with any layer of under 8.5 Å between them as it is. No layer has free carriers. The defect has the lowest form that a search found near its site, from starts that were built by rule or proposed by learned potentials. It's named as it was built, and its bonds show what it became. Only a few of the added and near atoms have a hole. Most near ones were picked for a bond to an added atom or for the largest change of their potential in our DFT code, so they aren't typical. Each charge has the spin that a search for lower electronic states found in our DFT code, and keeps it with the hole. Of the charges that stayed at the defect, those given are up to three that HSE06 has lowest as the Fermi level crosses the upper half of the gap of bixbyite In₂O₃, with the one at its top, and the neutral one of a bare O vacancy. None under −4 was tried, and those over +4 only for some impurities and added protons. The defect's own images are removed by that model too, with static permittivities, and its cell is lined up with the clean stack at the far atoms. Each binding energy is calculated as a difference from the same line in a gas, and put on an absolute scale by the measured Al 2p at 79.33 eV in Al(C₅H₇O₂)₃ (as given in Schaaf, Lawrence Berkeley Laboratory preprint LBL-4176, 1975, on an old scale that is probably about 0.2 eV low). A shift uses no measured value. The valence edge of bixbyite In₂O₃ is its bulk's, at the layer's middle in the clean stack, in each functional's own bands, and a crystal's includes spin–orbit coupling. Its distance from this cell's last filled level is our DFT code's, with r²SCAN's for PBEsol. A measurement from the Fermi level is higher by that level's height over the edge. Against measurements, this study's HSE06 values (r²SCAN's at metals) were off on average by 0.32 eV (28.4%) in 55 shifts of atoms at interfaces or defects (with the right sign in 50 of the 51 of 0.3 eV or more), 0.33 eV (12.1%) in 16 shifts between layers (with the right sign in 16 of the 16 of 0.3 eV or more) and 0.42 eV (42% of a typical shift of 1 eV) in 38 lines counted from another element's or from a metal's Fermi level. Our marks are 25% with nine right signs in ten for each of the first two groups, and 0.5 eV for the third. By those, the first misses. Without GeO₂'s values, whose miss led us to change Ge's PAW file, the first group was 0.29 eV (26.6%) off, and the first misses. 49 more measured values have no calculated one. A measured peak's assignment to a bonding is itself often inferred, and some were measured on another shell, as Ga's and Ge's 3d. As a test of the frozen core, HSE06's shifts between gas molecules were set against all-electron ΔSCF in PySCF: Al 2p was, on average over 2 shifts, 0.15 eV (12%) off. Each value is one atom's, in one small model, and atoms of one bonding differ by a few tenths of an eV in a glass. The core is frozen but for the hole."], "members": [{"member": "a vacancy of O (built at O118), 0.1 Å into the amorphous Al₂O₃ from interface 1: Al130, 1.8 Å from the defect's centre, with bonds to four O", "note": "With the defect in charge 0, 15 bonds beyond the defect's own atoms have formed or broken, so the changes include a rearrangement of the stack.", "HSE06": 0.06, "r²SCAN": 0.08}, {"member": "a vacancy of O (built at O203), 1.9 Å into the amorphous Al₂O₃ from interface 1: Al140, 1.5 Å from the defect's centre, with bonds to three O and one Al", "HSE06": -0.95, "r²SCAN": -0.97, "PBEsol": -0.77}]}, {"quantity": "the change that the defect makes in an atom's O 1s binding energy, in eV, with the defect in charge 0", "methods_and_checks": ["XPS binding energies by ΔSCF in VASP 6.6.1, with plane waves to 420 eV and PAW potentials, in the screened hybrid HSE06, the meta-GGA r²SCAN and the GGA PBEsol, each self-consistent. A binding energy is the total energy with one core electron taken from one atom, less the ground state's, with the atoms held. The valence electrons relax about the hole. The hole is spherical and has no spin, and the other core electrons are frozen, so there are no multiplets, spin–orbit splittings, satellites or widths. The structures were relaxed beforehand in our DFT code's HSE06. The runs have the one k-point (¼, ¼, ¼). The electron leaves the cell, and the hole's periodic images are removed by this study's own solution of Komsa and Pasquarello's model, with the layers' calculated optical permittivities. That leaves a lone hole at its nearest interface, with the thick layer on each side going on for ever, and with any layer of under 8.5 Å between them as it is. No layer has free carriers. The defect has the lowest form that a search found near its site, from starts that were built by rule or proposed by learned potentials. It's named as it was built, and its bonds show what it became. Only a few of the added and near atoms have a hole. Most near ones were picked for a bond to an added atom or for the largest change of their potential in our DFT code, so they aren't typical. Each charge has the spin that a search for lower electronic states found in our DFT code, and keeps it with the hole. Of the charges that stayed at the defect, those given are up to three that HSE06 has lowest as the Fermi level crosses the upper half of the gap of bixbyite In₂O₃, with the one at its top, and the neutral one of a bare O vacancy. None under −4 was tried, and those over +4 only for some impurities and added protons. The defect's own images are removed by that model too, with static permittivities, and its cell is lined up with the clean stack at the far atoms. Each binding energy is calculated as a difference from the same line in a gas, and put on an absolute scale by the measured O 1s at 539.9 eV in H₂O (as given in Huang, J. Chem. Theory Comput., 20, 7990, 2024). A shift uses no measured value. The valence edge of bixbyite In₂O₃ is its bulk's, at the layer's middle in the clean stack, in each functional's own bands, and a crystal's includes spin–orbit coupling. Its distance from this cell's last filled level is our DFT code's, with r²SCAN's for PBEsol. A measurement from the Fermi level is higher by that level's height over the edge. Against measurements, this study's HSE06 values (r²SCAN's at metals) were off on average by 0.32 eV (28.4%) in 55 shifts of atoms at interfaces or defects (with the right sign in 50 of the 51 of 0.3 eV or more), 0.33 eV (12.1%) in 16 shifts between layers (with the right sign in 16 of the 16 of 0.3 eV or more) and 0.42 eV (42% of a typical shift of 1 eV) in 38 lines counted from another element's or from a metal's Fermi level. Our marks are 25% with nine right signs in ten for each of the first two groups, and 0.5 eV for the third. By those, the first misses. Without GeO₂'s values, whose miss led us to change Ge's PAW file, the first group was 0.29 eV (26.6%) off, and the first misses. 49 more measured values have no calculated one. A measured peak's assignment to a bonding is itself often inferred, and some were measured on another shell, as Ga's and Ge's 3d. Of the shifts in the first two groups, O's 12 were 0.50 eV (32.1%) off. As a test of the frozen core, HSE06's shifts between gas molecules were set against all-electron ΔSCF in PySCF: O 1s was, on average over 15 shifts, 0.02 eV (1%) off. Each value is one atom's, in one small model, and atoms of one bonding differ by a few tenths of an eV in a glass. The core is frozen but for the hole."], "members": [{"member": "a vacancy of O (built at O118), 0.1 Å into the amorphous Al₂O₃ from interface 1: O190, 2.0 Å from the defect's centre, with bonds to two Al and one In", "note": "With the defect in charge 0, 15 bonds beyond the defect's own atoms have formed or broken, so the changes include a rearrangement of the stack.", "r²SCAN": -0.1, "PBEsol": -0.04}, {"member": "a vacancy of O (built at O118), 0.1 Å into the amorphous Al₂O₃ from interface 1: O194, 3.5 Å from the defect's centre, with bonds to two Al and one In", "note": "With the defect in charge 0, 15 bonds beyond the defect's own atoms have formed or broken, so the changes include a rearrangement of the stack."}, {"member": "a vacancy of O (built at O203), 1.9 Å into the amorphous Al₂O₃ from interface 1: O184, 2.8 Å from the defect's centre, with bonds to three Al", "HSE06": -0.04, "r²SCAN": -0.03}, {"member": "a vacancy of O (built at O203), 1.9 Å into the amorphous Al₂O₃ from interface 1: O221, 4.6 Å from the defect's centre, with bonds to four Al", "HSE06": 0.89, "r²SCAN": 0.89, "PBEsol": 0.85}, {"member": "a vacancy of O (built at O203), 1.9 Å into the amorphous Al₂O₃ from interface 1: O224, 2.2 Å from the defect's centre, with bonds to three Al", "HSE06": -0.21, "r²SCAN": -0.19, "PBEsol": -0.17}]}, {"quantity": "the change that the defect makes in an atom's O 1s binding energy, in eV, with the defect in charge +2", "methods_and_checks": ["XPS binding energies by ΔSCF in VASP 6.6.1, with plane waves to 420 eV and PAW potentials, in the screened hybrid HSE06, the meta-GGA r²SCAN and the GGA PBEsol, each self-consistent. A binding energy is the total energy with one core electron taken from one atom, less the ground state's, with the atoms held. The valence electrons relax about the hole. The hole is spherical and has no spin, and the other core electrons are frozen, so there are no multiplets, spin–orbit splittings, satellites or widths. The structures were relaxed beforehand in our DFT code's HSE06. The runs have the one k-point (¼, ¼, ¼). The electron leaves the cell, and the hole's periodic images are removed by this study's own solution of Komsa and Pasquarello's model, with the layers' calculated optical permittivities. That leaves a lone hole at its nearest interface, with the thick layer on each side going on for ever, and with any layer of under 8.5 Å between them as it is. No layer has free carriers. The defect has the lowest form that a search found near its site, from starts that were built by rule or proposed by learned potentials. It's named as it was built, and its bonds show what it became. Only a few of the added and near atoms have a hole. Most near ones were picked for a bond to an added atom or for the largest change of their potential in our DFT code, so they aren't typical. Each charge has the spin that a search for lower electronic states found in our DFT code, and keeps it with the hole. Of the charges that stayed at the defect, those given are up to three that HSE06 has lowest as the Fermi level crosses the upper half of the gap of bixbyite In₂O₃, with the one at its top, and the neutral one of a bare O vacancy. None under −4 was tried, and those over +4 only for some impurities and added protons. The defect's own images are removed by that model too, with static permittivities, and its cell is lined up with the clean stack at the far atoms. Each binding energy is calculated as a difference from the same line in a gas, and put on an absolute scale by the measured O 1s at 539.9 eV in H₂O (as given in Huang, J. Chem. Theory Comput., 20, 7990, 2024). A shift uses no measured value. The valence edge of bixbyite In₂O₃ is its bulk's, at the layer's middle in the clean stack, in each functional's own bands, and a crystal's includes spin–orbit coupling. Its distance from this cell's last filled level is our DFT code's, with r²SCAN's for PBEsol. A measurement from the Fermi level is higher by that level's height over the edge. Against measurements, this study's HSE06 values (r²SCAN's at metals) were off on average by 0.32 eV (28.4%) in 55 shifts of atoms at interfaces or defects (with the right sign in 50 of the 51 of 0.3 eV or more), 0.33 eV (12.1%) in 16 shifts between layers (with the right sign in 16 of the 16 of 0.3 eV or more) and 0.42 eV (42% of a typical shift of 1 eV) in 38 lines counted from another element's or from a metal's Fermi level. Our marks are 25% with nine right signs in ten for each of the first two groups, and 0.5 eV for the third. By those, the first misses. Without GeO₂'s values, whose miss led us to change Ge's PAW file, the first group was 0.29 eV (26.6%) off, and the first misses. 49 more measured values have no calculated one. A measured peak's assignment to a bonding is itself often inferred, and some were measured on another shell, as Ga's and Ge's 3d. Of the shifts in the first two groups, O's 12 were 0.50 eV (32.1%) off. As a test of the frozen core, HSE06's shifts between gas molecules were set against all-electron ΔSCF in PySCF: O 1s was, on average over 15 shifts, 0.02 eV (1%) off. Each value is one atom's, in one small model, and atoms of one bonding differ by a few tenths of an eV in a glass. The core is frozen but for the hole."], "members": [{"member": "a vacancy of O (built at O118), 0.1 Å into the amorphous Al₂O₃ from interface 1: O190, 2.1 Å from the defect's centre, with bonds to two Al and one In", "note": "With the defect in charge +2, 15 bonds beyond the defect's own atoms have formed or broken, so the changes include a rearrangement of the stack."}, {"member": "a vacancy of O (built at O118), 0.1 Å into the amorphous Al₂O₃ from interface 1: O194, 3.5 Å from the defect's centre, with bonds to two Al and one In", "note": "With the defect in charge +2, 15 bonds beyond the defect's own atoms have formed or broken, so the changes include a rearrangement of the stack."}, {"member": "a vacancy of O (built at O193), 1.2 Å into the amorphous Al₂O₃ from interface 1: O114, 1.6 Å from the defect's centre, with bonds to two Al and one In", "HSE06": 1.33, "r²SCAN": 1.3, "PBEsol": 1.13}, {"member": "a vacancy of O (built at O193), 1.2 Å into the amorphous Al₂O₃ from interface 1: O227, 4.4 Å from the defect's centre, with bonds to two Al and two In", "note": "Going by the potential at this atom in our DFT code's HSE06, a cell of twice the area would add +0.20 eV to its line.", "HSE06": 1.79, "r²SCAN": 1.75}, {"member": "a vacancy of O (built at O203), 1.9 Å into the amorphous Al₂O₃ from interface 1: O184, 2.9 Å from the defect's centre, with bonds to two Al", "note": "With the defect in charge +2, 11 bonds beyond the defect's own atoms have formed or broken, so the changes include a rearrangement of the stack."}, {"member": "a vacancy of O (built at O203), 1.9 Å into the amorphous Al₂O₃ from interface 1: O221, 5.0 Å from the defect's centre, with bonds to four Al", "note": "With the defect in charge +2, 11 bonds beyond the defect's own atoms have formed or broken, so the changes include a rearrangement of the stack."}, {"member": "a vacancy of O (built at O203), 1.9 Å into the amorphous Al₂O₃ from interface 1: O224, 2.1 Å from the defect's centre, with bonds to three Al", "note": "With the defect in charge +2, 11 bonds beyond the defect's own atoms have formed or broken, so the changes include a rearrangement of the stack."}]}]}